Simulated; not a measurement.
{"formula": "FeRh2Pt5", "space_group": "Fmmm", "property": "Bader charges", "method": {"name": "r²SCAN, with Bader's analysis of the density", "program": "our DFT code", "known_error": "In our tests on over 100 crystals, our DFT code's and VASP's mean charges of an element differed by 0.01 e in the median, and by about 0.3 e at most, in perchlorates, where our DFT code's match a calculation with all the electrons."}, "notes": ["Sites are numbered by element in the order of the structure's list, and are given only where an element's atoms differ by 0.05 e or more.", "A Bader charge is not an oxidation state: in a salt it's usually smaller, and in an alloy it also counts how the atoms share the space.", "Our own script averages the atoms' charges, and gives any maximum of the density on a bond between two like atoms of a non-metal or metalloid to those atoms.", "Electrons between the atoms, as in an electride, count as an atom's unless the density has a maximum there.", "The values leave out spin–orbit coupling.", "The remaining notes are on the crystal's structure and ground state.", "r²SCAN puts the magnetic metals Cr, Fe and Co too low in energy beside many of their compounds, so one that has been made can seem unstable, most of all where that element is among its competing phases.", "The magnetic orders were compared without spin–orbit coupling, which is strong on Rh, and can change which is lowest.", "r²SCAN can give a metal moments that are too large, or that the real one lacks, and can choose the wrong order."], "structure": {"cell": {"a": 5.476, "b": 7.839, "c": 10.955}, "sites": [["Fe", "4a", 0, 0, 0], ["Rh", "8i", 0, 0, 0.2481], ["Pt", "4b", 0, 0, 0.5], ["Pt", "16j", 0.25, 0.25, 0.1252]], "relaxed_in": "r²SCAN", "starting_structure": "a calculated one from the Alexandria database"}, "values": {"mean_charges_e": {"Fe": 0.97, "Rh": 0.17, "Pt": -0.26}, "charges_of_unlike_sites_e": {"Pt1": -0.21, "Pt2": -0.28}, "mean_basin_volumes_Å3": {"Fe": 9.8, "Rh": 13.8, "Pt": 16.1}}, "ground_state": {"method": "r²SCAN", "program": "our DFT code", "energy_above_hull_meV_per_atom": 38, "magnetic_order": "ferromagnetic"}, "run_times": {"this_property": ["Our DFT code, r²SCAN single point with Bader charges (8 atoms, 972 k-points, spin-polarised): 43 s on 16 vCPUs (AMD EPYC)."]}}